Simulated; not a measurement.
{"formula": "CaAgGa", "space_group": "C2/m", "property": "optical response and colour of a metal", "method": {"name": "r²SCAN", "program": "dft", "known_error": "In our tests on 21 metals, its reflectance near 633 nm missed the measured one by 4 percentage points in the median, but by 19 to 28 in copper, TiN and AuAl₂, and in an earlier test by 38 in VN."}, "notes": ["The spectrum is that of independent particles, without local fields or spin–orbit coupling. The free electrons' damping isn't calculated, but taken as 0.1 eV. The transitions between bands are smeared by 0.1 eV, and their lifetimes, which would smooth peaks and dips, are left out.", "A reflectance is a flat surface's at normal incidence, and the colour is that of its mirror reflection in daylight. They and ε are means over polarisations. The film is free-standing and has that mean ε, and the sunlight is AM1.5G. The sphere is far smaller than the wavelength, and a value for a range is a mean over photon energy.", "r²SCAN puts the filled d bands of Ag too high, so any transitions from them begin too low, in a true metal by some tenths of an eV.", "The lowest plasmon is taken as the first energy at which ε₁ rises through zero with an ε₂ under 2, or under 5 if that zero is sharp. The strongest peak of energy loss can lie far higher. Over 8 eV ε₁ often grazes zero, so the plasmon can be many eV wide, and another zero could have counted. Its energy hasn't been tested against measurement."], "caution": "The crystal's structure or ground state is in some doubt; see the notes after the results.", "values": {"unscreened_plasma_energy_of_free_electrons_eV": 4.09, "least_unscreened_plasma_energy_over_polarisations_eV": 3.15, "polarisation_of_plasmon_and_onset": "in the direction in which the crystal conducts best", "lowest_plasmon_eV": 11.28, "interband_onset_eV": null, "reflectance_percent": {"450 nm": 58, "550 nm": 62, "633 nm": 67, "650 nm": 66}, "permittivity_at_633_nm": {"ε1": -7.4, "ε2": 20}, "interband_ε2": {"0.5 eV": 50, "0.75 eV": 39, "1 eV": 33, "1.25 eV": 26, "1.5 eV": 20, "2 eV": 19, "3 eV": 7.3, "5 eV": 4.7}, "plasmonic_quality_−ε1/ε2_at_633_nm": 0.37, "colour_CIELAB": {"L*": 83, "a*": 2, "b*": 5, "C*": 5}, "sunlight_absorbed_by_an_opaque_piece_percent": 37, "daylight_through_a_10_nm_film_percent": 28, "width_of_hyperbolic_range_eV": 0.0, "absorption_of_a_small_sphere_in_water_um2_per_um3": {"400 to 700 nm": 22, "700 to 1350 nm": 5.1}, "mean_interband_ε2_from_800_to_2500_nm": 32}, "structure": {"cell": {"a": 10.449, "b": 4.667, "c": 7.442, "beta": 133.27}, "sites": [["Ca", "4i", 0.0481, 0, 0.3031], ["Ag", "4i", 0.3255, 0, 0.2583], ["Ga", "4i", 0.3402, 0, 0.8892]], "relaxed_in": "r²SCAN", "starting_structure": "a calculated one from the Open Quantum Materials Database"}, "ground_state": {"method": "r²SCAN", "program": "dft", "energy_above_hull_meV_per_atom": 24, "magnetic_order": "none"}, "notes_on_the_results": {"notes": ["The free electrons' plasma energy is 4.09 eV (4.6 at 27° from a, 4.4 along b and 3.1 at 16° from c). The plasmon is given for light polarised in the direction in which the crystal conducts best. With the transitions between bands, the lowest plasmon lies at 11.28 eV, where that polarisation's ε₁ rises through zero and ε₂, with the free electrons' part, is 0.70.", "For light polarised in the direction in which the crystal conducts best, the ε₂ of the transitions between bands is already over 1 at 0.3 eV, the lowest energy that is looked at, so no onset is given. A clear window, in which it stays under 1 just above the plasmon, is looked for only where the plasmon lies under 5 eV.", "At 633 nm, by axis, ε is −15 + 11i at 18° from a, −11 + 20i along b and 4.5 + 30i at 25° from c. Depending on the polarisation, the reflectance runs from 58 to 77%, a contrast of 18 points by the unrounded values.", "Between 0.5 and 5 eV, a small sphere of it in water absorbs with its most prominent peak at 3.84 eV, where its cross-section for each volume is 84 μm² per μm³ and ε is −3.2 + 3.6i for the polarisation that absorbs most. The sphere's plasmon needs ε₁ near −3.5 and a small ε₂.", "From 0.94 eV to 2.02 eV, ε₁ is negative for one polarisation and positive for another, and that is the widest of several such stretches. But to count as hyperbolic it has to be larger in size than ε₂ in both, and no such range is 0.05 eV wide. Within that stretch it comes nearest at 1.64 eV, where ε is −24 + 20i at 29° from a and 14 + 17i at 14° from c.", "The remaining notes are on the crystal's structure and ground state.", "The crystal lies 24 meV per atom above another structure of this formula, one built by analogy with a form of CeAgGa, in space group Imm2."]}, "run_times": {"this_property": ["r²SCAN single point with independent-particle optics (6 atoms, 486 k-points, 92 bands, k·p interpolation between the k-points): 95 s on 4 vCPUs (AMD EPYC)."]}}